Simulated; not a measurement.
{"formula": "Co2Ge", "space_group": "P6_3/mmc", "property": "lattice thermal conductivity", "of": {"temperature_K": 300}, "method": {"name": "harmonic phonons by finite displacements in r²SCAN", "program": "Our DFT code for the forces and phonopy 4.13 for the interpolation, with our own scripts for the force constants and sums", "known_error": "In our tests of r²SCAN, 11 of 136 crystals with a measured structure had an imaginary mode, and in 7 crystals whose lowest mode was at 20i to 73i cm⁻¹, VASP's lay within 9 cm⁻¹ of it."}, "notes": ["Its magnetic state has less symmetry than its space group, as has any distortion that comes with it, which can split modes, and where it makes two kinds of one named point, the softer is listed.", "The electrons are smeared by 0.15 eV, which weakens any anomaly that comes from the Fermi surface.", "The k-points can move a metal's low modes far: in our tests a denser mesh raised one by half in one metal, and made a large imaginary one real in another.", "The remaining notes are on the crystal's structure and ground state.", "A real form can lie above another if it is made at high pressure or temperature. DFT can also misrank two forms, as r²SCAN puts rutile above anatase, and hcp Co above bcc.", "r²SCAN puts the magnetic metals Cr, Fe and Co too low in energy beside many of their compounds, so one that has been made can seem unstable, most of all where that element is among its competing phases.", "r²SCAN can give a metal moments that are too large, or that the real one lacks, and can choose the wrong order."], "caution": "Some of these results are doubtful; see the notes after them.", "values": {"conductivity_W_per_m_K": null}, "structure": {"cell": {"a": 4.034, "c": 4.901}, "sites": [["Co", "2a", 0, 0, 0], ["Co", "2c", "1/3", "2/3", 0.25], ["Ge", "2d", "1/3", "2/3", 0.75]], "relaxed_in": "r²SCAN", "starting_structure": "a calculated one from the Materials Project"}, "ground_state": {"method": "r²SCAN", "program": "our DFT code", "energy_above_hull_meV_per_atom": 138, "magnetic_order": "antiferromagnetic"}, "notes_on_the_results": {"notes": ["No conductivity was calculated, since the Boltzmann equation needs every phonon to be real.", "The imaginary modes weren't calculated again with more k-points, although too few can make one where the bands are steep.", "There are imaginary modes at 2 of the 6 wavevectors that were calculated. The lowest calculated mode is 71i cm⁻¹ at M. It has 73% of its kinetic energy on Co and 27% on Ge, and moves the atoms mostly along c. Co moves furthest. So in r²SCAN the crystal would distort at 0 K, but that functional can invent such a mode in a magnetic metal. In our test it gave a stable ferromagnet (hcp Co) a mode of about 250i cm⁻¹ in two codes, where PBEsol has a real one at 266 cm⁻¹.", "The remaining notes are on the crystal's structure and ground state.", "Another structure of this formula, one from the Materials Project in space group Pnma, lies 56 meV per atom below the crystal.", "In its magnetic order, a distortion strains the crystal by up to 1.3% and shifts atoms by up to 0.09 Å, which is averaged out in the structure that is given."]}, "run_times": {"this_property": ["Our DFT code, r²SCAN single point, 31 runs (spin-polarised): from 41 s (12 atoms, 720 k-points) to 8.6 min (24 atoms, 360 k-points) on 16 vCPUs (AMD EPYC), summing to 1.9 h.", "phonopy, phonon spectrum and thermal properties from given force constants (6 atoms): 2 s on 4 vCPUs (Intel Xeon).", "phonopy, phonon density of states from given force constants (6 atoms): 2 s on 4 vCPUs (Intel Xeon).", "Together these used 30 vCPU-hours."]}}